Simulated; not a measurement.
{"formula": "Ac2TlIn", "space_group": "Fm-3m", "property": "optical response and colour of a metal", "method": {"name": "r²SCAN", "program": "dft", "known_error": "In our tests on 21 metals, its reflectance near 633 nm missed the measured one by 4 percentage points in the median, but by 19 to 28 in copper, TiN and AuAl₂, and in an earlier test by 38 in VN."}, "notes": ["The spectrum is that of independent particles, without local fields or spin–orbit coupling. The free electrons' damping isn't calculated, but taken as 0.1 eV. The transitions between bands are smeared by 0.1 eV, and their lifetimes, which would smooth peaks and dips, are left out.", "A reflectance is a flat surface's at normal incidence, and the colour is that of its mirror reflection in daylight. They and ε are means over polarisations. The film is free-standing and has that mean ε, and the sunlight is AM1.5G. The sphere is far smaller than the wavelength, and a value for a range is a mean over photon energy. The dip is the lowest clear local minimum from 390 to 750 nm, and its place is only rough.", "The lowest plasmon is taken as the first energy at which ε₁ rises through zero with an ε₂ under 2, or under 5 if that zero is sharp. The strongest peak of energy loss can lie far higher. Over 8 eV ε₁ often grazes zero, so the plasmon can be many eV wide, and another zero could have counted. Its energy hasn't been tested against measurement."], "structure": {"cell": {"a": 8.239}, "sites": [["Ac", "8c", 0.25, 0.25, 0.25], ["Tl", "4a", 0, 0, 0], ["In", "4b", 0.5, 0.5, 0.5]], "relaxed_in": "r²SCAN", "starting_structure": "a calculated one from the Materials Project"}, "values": {"unscreened_plasma_energy_of_free_electrons_eV": 4.06, "lowest_plasmon_eV": 10.45, "interband_onset_eV": null, "reflectance_percent": {"450 nm": 67, "550 nm": 65, "633 nm": 68, "650 nm": 68}, "permittivity_at_633_nm": {"ε1": -13, "ε2": 21}, "dip_in_reflectance": {"wavelength_nm": 510, "reflectance_percent": 63}, "interband_ε2": {"0.5 eV": 23, "0.75 eV": 37, "1 eV": 52, "1.25 eV": 44, "1.5 eV": 40, "2 eV": 20, "3 eV": 6.4, "5 eV": 3.5}, "plasmonic_quality_−ε1/ε2_at_633_nm": 0.61, "colour_CIELAB": {"L*": 85, "a*": 3, "b*": 0, "C*": 3}, "sunlight_absorbed_by_an_opaque_piece_percent": 35, "daylight_through_a_10_nm_film_percent": 24, "absorption_of_a_small_sphere_in_water_um2_per_um3": {"400 to 700 nm": 20, "700 to 1350 nm": 3.5}, "mean_interband_ε2_from_800_to_2500_nm": 41}, "ground_state": {"method": "r²SCAN", "program": "dft", "energy_above_hull_meV_per_atom": 44, "magnetic_order": "none"}, "notes_on_the_results": {"notes": ["The mean ε₁ first rises through zero at 0.58 eV, but with an ε₂ of 35 that is too damped to count as a plasmon. The lowest zero that is sharp, or has little loss, is the plasmon at 10.45 eV.", "Up to 8 eV, the mean ε₂ of the transitions between bands has local peaks of 52 at 1.0 eV, 11 at 3.4 eV and 2.9 at 7.1 eV. It is already over 1 at 0.3 eV, the lowest energy that is looked at, so no onset is given. A clear window, in which it stays under 1 just above the plasmon, is looked for only where the plasmon lies under 5 eV.", "Between 0.5 and 5 eV, a small sphere of it in water absorbs with its most prominent peak at 3.09 eV, where its cross-section for each volume is 52 μm² per μm³ and ε is −3.7 + 6.4i. By 5 eV that cross-section has risen further, to 152. The sphere's plasmon needs ε₁ near −3.5 and a small ε₂."]}, "run_times": {"this_property": ["r²SCAN single point with independent-particle optics (4 atoms, 432 k-points, 62 empty bands, k·p interpolation between the k-points): 3.0 min on 4 vCPUs (Intel Xeon)."]}}